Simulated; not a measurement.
{"formula": "TiAu", "space_group": "P4/nmm", "property": "relaxed structure and ground state", "method": {"name": "SCAN", "program": "VASP 6.6.1", "in_general": "The crystal is relaxed with density functional theory in VASP, a plane-wave PAW code, using SCAN, a meta-GGA functional, with spin. DFT starts from a learned potential's guess (PET-MAD or PET-OMat) where that lies near the starting structure, and from the starting structure too where the guess goes far. A few collinear magnetic orders are tried wherever a moment survives, and the relaxation keeps the starting symmetry unless such an order lowers it. All this is at 0 K, for perfectly ordered crystals, without zero-point energy, spin–orbit coupling, a Hubbard U or long-range dispersion forces. VASP gives the energies, forces and stresses, and our own optimiser moves the atoms and the cell, with the stress corrected for the finite cutoff."}, "structure": {"origin_choice": 2, "cell": {"a": 3.328, "c": 5.972}, "sites": [["Ti", "2c", 0.25, 0.25, 0.1392], ["Au", "2c", 0.25, 0.25, 0.6402]], "relaxed_in": "SCAN", "starting_structure": "a calculated one from the Materials Project", "before_relaxation": {"space_group": "P4/nmm", "origin_choice": 2, "cell": {"a": 3.322, "c": 6.103}, "sites": [["Ti", "2c", 0.25, 0.25, 0.1355], ["Au", "2c", 0.25, 0.25, 0.6397]]}}, "values": {"volume_Å3_per_atom": 16.54, "density_g_per_cm3": 12.29, "formation_energy_eV_per_atom": -0.623, "band_gap_eV": 0.0, "magnetic_order": "none"}, "notes_on_the_results": {"notes": ["Relaxed TiAu: space group P4/nmm, 4 atoms in the primitive cell, 16.54 Å³ per atom, 12.29 g/cm³", "Neighbours: Ti has 6 Au (4 at 2.70, 1 at 2.98 and 1 at 2.99 Å) and 8 Ti (4 at 2.88 and 4 at 3.33 Å). Au has 6 Ti (4 at 2.70, 1 at 2.98 and 1 at 2.99 Å) and 4 Au at 2.89 Å.", "Formation energy: −0.623 eV per atom, from ω-Ti (space group P6/mmm, ferrimagnetic in SCAN, unlike the real metal; SCAN puts this form 27 meV per atom lower than hcp Ti) and fcc Au (space group Fm-3m).", "Magnetism: no moments. No lower state came from starting with parallel spins.", "Band gap (SCAN): none, so it is a metal. The density of states at the Fermi level, averaged over about 0.1 eV, is 0.51 per eV per atom."]}, "run_times": {"this_calculation": ["VASP, SCAN single point, 3 runs (4 atoms, light settings): from 35 s (64 k-points, spin-polarised) to 82 s (384 k-points, spin-polarised) on 4 vCPUs (AMD EPYC), summing to 2.6 min.", "The learned potential PET-OMat, finite-difference Hessian to precondition DFT's relaxation, 2 runs (4 atoms): 10 to 19 s each on 4 vCPUs.", "VASP, SCAN relaxation (4 atoms, 294 k-points, 4 steps): 2.3 min on 4 vCPUs (AMD EPYC).", "VASP, SCAN relaxation (4 atoms, 1,536 k-points, 4 steps): 7.0 min on 16 vCPUs (AMD EPYC).", "VASP, SCAN single point with band energies (4 atoms, 648 k-points, bands at 165 k-points): 3.9 min on 4 vCPUs (AMD EPYC).", "Together these used 2.5 vCPU-hours."]}}